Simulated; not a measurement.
{"formula": "InP", "space_group": "F-43m", "property": "point defect", "of": {"defect": "Ta on In's site"}, "method": {"name": "HSE06 supercell at one k-point, with the atoms relaxed from where r²SCAN+rVV10 left them after a search in PBEsol, and corrected for its size, with r²SCAN+rVV10's changes of energy in a larger supercell of 128 atoms", "program": "VASP 6.6.1, with our DFT code for the band gap and the permittivities, our DFT code for the step to the valence-band top, and pydefect 0.10.1 for the correction", "known_error": "Twelve levels of V to Ni in five semiconductors, none an oxide or halide, lay 0.2 eV too near the valence band on average and up to 0.75; those tests had no larger supercell, no relaxation in the hybrid and no 4d or 5d guest. This method failed a later check on impurities of many sorts, though it would have passed without the cases in Ge. It missed 11 of 52 measured levels, and we allowed at most a fifth. With each missed one put at a band edge, it was off by 17% of the gap on average, and a guess of mid-gap by 24%. That leaves out 54 more, which it hadn't settled or hadn't been run for. Of the 33 in hosts other than Ge it missed 2, and was off by 9%, against that guess's 24%. Any check of this hybrid's levels against measurement, here or in the notes, used r²SCAN's step from the supercell's highest filled level to the valence-band top. None was repeated with the hybrid's own step, which is used here. That step is calculated in our DFT code, and is taken to be the same in VASP."}, "notes": ["Charges from +2 to −4 were calculated, in a supercell of 54 atoms whose images lie 12.5 Å apart. There, at one mean-value k-point, away from Γ, VASP relaxed 29 defect structures with PBEsol, and then, with r²SCAN+rVV10, the best at each charge that the defect held. A relaxation stops, often at its first step in the second functional, once it is predicted to gain under 4 meV more in the first or 8 meV in the second, and that gain is counted. One that runs out of steps may have up to 50 meV left. The size correction (after Kumagai and Oba) uses a static permittivity of 12.5.", "Where Ta has a partly filled d or f shell, its levels are less sure, since its starting structures and spins come from semilocal functionals, and a hybrid too can misplace such a shell.", "Each charge's spin was chosen at a k-point that splits degenerate levels, and in PBEsol unless another came close there, so a higher one may be the true one. Only the nearest neighbours are listed, so longer bonds may be left out.", "Spin–orbit coupling is left out, though it is strong in the 5d shell of Ta, so any level or spin that involves that shell is less sure."], "caution": "The crystal's structure or ground state is in some doubt; see the notes after the results.", "values": {"host_band_gap_eV": 1.42, "stable_charges": [2, 1, 0], "transition_levels": [{"charges": "+2/+1", "above_valence_band_eV": 0.48, "below_conduction_band_eV": 0.93}, {"charges": "+1/0", "above_valence_band_eV": 0.91, "below_conduction_band_eV": 0.51}], "capture_of_a_carrier": {"charge_before": 0, "captures": "hole", "zero_phonon_line_eV": 0.91, "relaxation_energy_eV": 0.12, "mean_phonon_energy_meV": null, "huang_rhys_factor": null, "classical_barrier_to_nonradiative_capture_eV": null, "emission_peak_if_radiative_eV": 0.79, "emission_width_at_300_K_eV": 0.19}}, "structure": {"cell": {"a": 5.886}, "sites": [["In", "4a", 0, 0, 0], ["P", "4c", 0.25, 0.25, 0.25]], "relaxed_in": "r²SCAN+rVV10", "starting_structure": "a measured one from the Crystallography Open Database"}, "ground_state": {"method": "r²SCAN+rVV10", "program": "our DFT code", "energy_above_hull_meV_per_atom": 0, "magnetic_order": "none"}, "notes_on_the_results": {"notes": ["VASP then relaxed the perfect cell and seven of the defect's structures in HSE06, on the same lattice but without dispersion forces. The perfect cell's atoms hardly moved. The valence-band top is the perfect cell's highest level, moved by HSE06's own step from its k-point to the true top, and the gap of 1.4 eV is HSE06's by our DFT code. The step from the perfect cell's highest filled level to the valence-band top is 0.14 eV, by two HSE06 runs in our DFT code on r²SCAN+rVV10's structures: the perfect supercell at its one k-point, and the crystal's own cell on a k-mesh. Having only one k-point shifts that level, usually downwards through the exact exchange, and counting the step from it cancels that error.", "With r²SCAN+rVV10, VASP also relaxed the states that are stable or nearly so in a larger supercell, of 128 atoms whose images lie 16.6 Å apart, and corrected them likewise. That changed their energies by −0.03 eV at +2, 0.00 eV at +1 and +0.02 eV at 0. HSE06 wasn't run in that cell, and its energies at those charges are given the same changes.", "As the Fermi level rises through the gap, the defect's charge goes from +2 to +1, then 0. (+2/+1) lies 0.48 eV above the valence-band top and 0.93 eV below the conduction-band bottom. (+1/0) lies 0.91 eV above the valence-band top and 0.51 eV below the conduction-band bottom. No negative state was found to be stable in the gap.", "Counting from the valence-band top, the study from r²SCAN+rVV10's energies, in the same gap, has (+2/+1) at 0.57 eV; (+1/0) at 0.91 eV.", "At a charge of +2, it has 4 P at 2.40 Å, where In had 4 P at 2.55 Å. At a charge of +1, with one unpaired electron and 74% of the atoms' spin on one Ta, it has 4 P at 2.44 Å, where In had 4 P at 2.55 Å. At a charge of 0, with two unpaired electrons and 73% of the atoms' spin on one Ta, it has 4 P at 2.45 Å, where In had 4 P at 2.55 Å.", "The defect's own relaxation in HSE06 gained 0.01 eV at +2, 0.00 eV at +1, 0.00 eV at 0, 0.01 eV at −1, 0.00 eV at −2, 0.01 eV at −3 and 0.06 eV at −4.", "At a charge of 0 the defect can capture a hole from the valence-band top, which frees 0.91 eV. The atoms then move, by 1.3 amu^½ Å in mass-weighted distance, and give 0.12 eV to phonons, so the emission peaks at 0.79 eV. Of that relaxation, 0.05 eV is the correction for the cell's size, mostly for the ions' polarisation beyond it. The motion and its forces are only those within the cell. They relax too little within the cell for the phonons' energy to be told from noise, but by a classical estimate the band is 0.19 eV wide at half its height at 300 K. As it came, that energy is 32 meV, for a Huang–Rhys factor of 3.9, which is only for information. The two states' parabolas cross 1.3 eV up, which is the classical barrier to capture without light. Any error in HSE06's gap passes into these energies. This isn't the light of a transition within Ta's own d or f shells, which wasn't calculated. With so little relaxation the barrier can't be told from noise either. In our one test, HSE06 put the emission of C in GaN 0.6 eV too low.", "The functionals r²SCAN+rVV10, HSE06 and DD-RSH-CAM agree that this defect can turn positive (a donor level), and that it is stable at a charge of +2, +1 and 0. A level counts here however deep it is, and needn't dope the crystal. Of the levels that can be compared, (+2/+1) differs most: r²SCAN+rVV10, HSE06 and DD-RSH-CAM put it 40%, 34% and 40% of the way up their gaps, and differ by 6% of the gap. These results aren't independent: each hybrid starts from r²SCAN+rVV10's structures and spins and tries no other charge, and r²SCAN+rVV10 takes HSE06's band edges. In this comparison HSE06's valence-band top rests on its own step from the supercell's k-point, and DD-RSH-CAM's on r²SCAN's, which can by itself part their levels.", "The remaining notes are on the crystal's structure and ground state.", "At its size, the gap in r²SCAN+rVV10 is typically 20 to 40% too narrow, by our tests, and can be under half the real one."]}, "run_times": {"this_property": ["Our DFT code, r²SCAN single point, 2 runs (2 atoms): 2 s (6×6×6 k-mesh) and 3 s (9×9×9 k-mesh) on 4 vCPUs (Intel Xeon).", "Our DFT code, r²SCAN single point with band energies, 3 runs (2 atoms): from 4 s (7×7×7 k-mesh, bands at 4 k-points) to 7 s (6×6×6 k-mesh, bands at 45 k-points) on 4 vCPUs, summing to 17 s.", "Our DFT code, HSE06 single point with band energies (2 atoms, 7×7×7 k-mesh, bands at 2 k-points): 11 s on 16 vCPUs (AMD EPYC).", "Our DFT code, r²SCAN DFPT Γ-point phonons, permittivity and Born charges with their ground state (2 atoms, 432 k-points, 2,000-point k-mesh for the density and further k-points of its own for the field's response): 14 s on 4 vCPUs (AMD EPYC).", "pydefect, finite-size charge corrections, 40 runs: 2 to 4 s each on 4 vCPUs (AMD EPYC), summing to 1.8 min.", "Our DFT code, HSE06 single point of the perfect supercell for the step to the valence-band top (54 atoms, 1 k-point): 25 s on 16 vCPUs (Intel Xeon).", "Our DFT code, HSE06 single point with band edges for the step to the valence-band top (2 atoms, 576 k-points): 11 s on 16 vCPUs (Intel Xeon).", "Its runs, timed or not, include those on the perfect crystal, and the semilocal search for the defect's structures."]}}